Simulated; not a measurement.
{"formula": "VP3O9", "space_group": "P2_12_12_1", "property": "Bader charges", "method": {"name": "r²SCAN+U (U = 1 eV on V), with Bader's analysis of the density", "program": "our DFT code", "known_error": "In our tests on over 100 crystals, our DFT code's and VASP's mean charges of an element differed by 0.01 e in the median, and by about 0.3 e at most, in perchlorates, where our DFT code's match a calculation with all the electrons."}, "notes": ["Sites are numbered by element in the order of the structure's list, and are given only where an element's atoms differ by 0.05 e or more.", "A Bader charge is not an oxidation state: in a salt it's usually smaller, and in an alloy it also counts how the atoms share the space.", "Our own script averages the atoms' charges, and gives any maximum of the density on a bond between two like atoms of a non-metal or metalloid to those atoms.", "The remaining notes are on the crystal's structure and ground state.", "In our tests on oxides, the gap in r²SCAN with a U missed measured ones by 0.5 eV on average, and was about as often too wide as too narrow.", "r²SCAN+U can choose the wrong magnetic order, or give one to a crystal that really has none."], "caution": "The crystal's structure or ground state is in some doubt; see the notes after the results.", "values": {"mean_charges_e": {"V": 2.11, "P": 3.89, "O": -1.53}, "charges_of_unlike_sites_e": {"O1": -1.6, "O2": -1.5, "O3": -1.48, "O4": -1.5, "O5": -1.5, "O6": -1.6, "O7": -1.52, "O8": -1.49, "O9": -1.6}, "mean_basin_volumes_Å3": {"V": 8.0, "P": 2.8, "O": 15.2}}, "structure": {"cell": {"a": 8.438, "b": 8.48, "c": 8.566}, "sites": [["V", "4a", 0.1315, 0.1421, 0.1499], ["P", "4a", 0.0325, 0.6793, 0.6896], ["P", "4a", 0.1832, 0.5121, 0.1899], ["P", "4a", 0.2013, 0.1945, 0.5504], ["O", "4a", 0.0422, 0.2244, 0.6461], ["O", "4a", 0.0947, 0.1232, 0.9164], ["O", "4a", 0.1021, 0.3725, 0.1193], ["O", "4a", 0.1012, 0.5922, 0.3227], ["O", "4a", 0.135, 0.8119, 0.6366], ["O", "4a", 0.1429, 0.5346, 0.7444], ["O", "4a", 0.1544, 0.1635, 0.3864], ["O", "4a", 0.1927, 0.917, 0.1347], ["O", "4a", 0.2185, 0.6348, 0.054]], "relaxed_in": "r²SCAN+U (U = 1 eV on V)", "starting_structure": "a calculated one from the Materials Project"}, "ground_state": {"method": "r²SCAN+U", "program": "our DFT code", "energy_above_hull_meV_per_atom": 9, "magnetic_order": "ferromagnetic", "kind_of_order_is_decided_in_this_method": false}, "notes_on_the_results": {"notes": ["The remaining notes are on the crystal's structure and ground state.", "The crystal lies 9 meV per atom above another structure of this formula, a measured one (COD 1530419) in space group Cc.", "The magnetic order is undecided, since the lowest states are too close to rank with confidence.", "The gap depends on the order: in r²SCAN+U and on the same k-points, another state, with opposed spins and no net moment, has a gap that is 0.09 eV wider."]}, "run_times": {"this_property": ["Our DFT code, r²SCAN+U single point with Bader charges (52 atoms, 72 k-points, spin-polarised): 2.6 min on 16 vCPUs (AMD EPYC)."]}}